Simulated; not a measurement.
{"formula": "Ni2SnTe", "space_group": "P-6m2", "property": "electric field gradients and quadrupole couplings", "method": {"name": "r²SCAN", "program": "our DFT code", "known_error": "In our tests on 74 crystals, 83 quadrupole couplings of various elements lay typically 10% from the measured ones, and within 25% four times in five, though small ones can be far off."}, "notes": ["The gradients are for atoms at rest. Vzz is the tensor's principal value of largest size. A coupling is the size of eQVzz/h, for the isotope's tabulated quadrupole moment Q (Stone, IAEA, INDC(NDS)-0833, 2021).", "Spin–orbit coupling is left out, which can move the gradients at and beside Sn and Te. In our tests it moved some heavy elements' by next to nothing, and Bi's in Bi₂Se₃ by over half.", "The gradient at Ni is less sure than the known error says. In our repeats of gradients over 0.3 × 10²¹ V/m² that passed our other checks, our DFT code's and VASP's sizes differed by over a quarter at 17 of 48 sites of Ni and 12 of 44 of Ir, against 4% of all others."], "caution": "Some of these results are doubtful; see the notes after them.", "structure": {"cell": {"a": 3.942, "c": 5.17}, "sites": [["Ni", "2g", 0, 0, 0.2504], ["Sn", "1c", "1/3", "2/3", 0], ["Te", "1f", "2/3", "1/3", 0.5]], "relaxed_in": "r²SCAN", "starting_structure": "a calculated one, made by putting other elements into a structure from the Materials Project or the Crystallography Open Database and relaxing it with the learned potential PET-OMat"}, "values": {"sites": {"Ni": {"Vzz_1e21_V_per_m2": -3.52, "asymmetry": 0.0, "Vzz_axis": "along c (towards a neighbouring Ni)", "isotope": "61Ni", "quadrupole_coupling_size_MHz": 13.8, "highest_NQR_line_MHz": 6.9}, "Sn": {"Vzz_1e21_V_per_m2": 11.8, "asymmetry": 0.0}, "Te": {"Vzz_1e21_V_per_m2": 3.65, "asymmetry": 0.0}}}, "ground_state": {"method": "r²SCAN", "program": "our DFT code", "energy_above_hull_meV_per_atom": 23, "magnetic_order": "none"}, "notes_on_the_results": {"notes": ["By Löwdin's projections, Ni's d orbitals hold 8.96 electrons, and dxy + dx²−y² − (dxz + dyz)/2 − dz² is −0.02, with z along the axis of Vzz. These counts move charge from anions to cations, so they compare only between sites with like neighbours, and to about 0.03 electron. A positive imbalance makes Vzz more positive, but uneven p orbitals, which aren't counted, often outweigh it.", "At Sn and Te, a coarser mesh of k-points may change the gradient by up to a quarter, or by 0.04 × 10²¹ V/m² where it is small."]}, "run_times": {"this_property": ["Our DFT code, r²SCAN single point with electric field gradients (4 atoms, 17,248 k-points): 24 s on 16 vCPUs (AMD EPYC).", "Our DFT code, r²SCAN single point with electric field gradients (4 atoms, 7,056 k-points): 24 s on 4 vCPUs (AMD EPYC).", "Our DFT code, r²SCAN single point (4 atoms, 3,757 k-points): 28 s on 4 vCPUs (AMD EPYC).", "Together these used 9.9 vCPU-minutes."]}}